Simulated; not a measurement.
{"formula": "Sr2RuZn6", "space_group": "P-3m1", "property": "Mössbauer parameters", "of": {"nucleus": "99Ru"}, "method": {"name": "r²SCAN", "program": "dft", "known_error": "In our tests its isomer shifts missed 11 measured ones by 0.06 mm/s on average, of a range of 1.9."}, "notes": ["The parameters are for atoms at rest. Velocities are for the γ ray of 89.4 keV. The coupling is eQVzz, for the excited level's tabulated quadrupole moment Q of +231 mb (Stone, IAEA, INDC(NDS)-0833, 2021).", "The isomer shift is against Ru metal, from the density at the nucleus by a straight line that is fitted to the measured shifts of 11 sites. Four of those are complex ions, which we calculated in salts of our own choice. We haven't compared this nucleus's calculated couplings with measured ones."], "values": {"sites": {"Ru": {"isomer_shift_mm_per_s": -0.41, "quadrupole_coupling_mm_per_s": 0.04, "Vzz_1e21_V_per_m2": 0.57, "asymmetry": 0, "Vzz_axis": "along c"}}}, "structure": {"cell": {"a": 5.947, "c": 5.838}, "sites": [["Sr", "2d", "1/3", "2/3", 0.15], ["Ru", "1a", 0, 0, 0], ["Zn", "6i", 0.1666, 0.8334, 0.6716]], "relaxed_in": "r²SCAN", "starting_structure": "a calculated one from the Alexandria database"}, "ground_state": {"method": "r²SCAN", "program": "dft", "energy_above_hull_meV_per_atom": 91, "magnetic_order": "none"}, "notes_on_the_results": {"notes": ["By Löwdin's projections, Ru's d orbitals hold 7.94 electrons, and dxy + dx²−y² − (dxz + dyz)/2 − dz² is +0.02, with z along the axis of Vzz. These counts move charge from anions to cations, so they compare only between sites with like neighbours, and to about 0.03 electron. A positive imbalance makes Vzz more positive, but uneven p orbitals, which aren't counted, often outweigh it."]}, "run_times": {"this_property": ["r²SCAN single point with electric field gradients, 2 runs (9 atoms): 9 s (1,152 k-points) and 17 s (2,688 k-points) on 16 vCPUs (AMD EPYC).", "r²SCAN single point (9 atoms, 675 k-points): 28 s on 4 vCPUs (AMD EPYC).", "Together these used 8.8 vCPU-minutes."]}}